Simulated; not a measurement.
{"formula": "KTiS2", "space_group": "R-3m", "property": "plasma frequency and Fermi velocity", "method": {"name": "r²SCAN", "program": "The DFT code and BoltzTraP2 26.3.1", "known_error": "In our tests on 28 metals, its plasma frequencies missed the measured ones by 13% in the median and were mostly too high, most of all in the magnets Fe and FeSn, at 1.7 and 2.6 times the measured."}, "notes": ["BoltzTraP2 interpolated the bands from 2688 irreducible k-points. The sums over the Fermi surface are at 300 K, without spin–orbit coupling. The plasma frequency is Drude's, unscreened. All electrons are taken to have one mean free path λ, which isn't calculated. Correlations that make electrons heavier are left out.", "These are the figures of the magnetic order that is given, and can change much with that order.", "The remaining notes are on the crystal's structure and ground state.", "Without a U, r²SCAN can turn an insulating sulfide or selenide with moments into a metal, as r²SCAN did GaV₄S₈ in our tests, though most such metals had no gap in HSE06 either.", "r²SCAN can give a metal moments that are too large, or that the real one lacks, and can choose the wrong order."], "caution": "Some of these results are doubtful; see the notes after them.", "values": {"plasma_frequency_eV": 1.49, "rms_fermi_velocity_1e5_m_per_s": 2.51, "resistivity_times_mean_free_path_1e-16_ohm_m2": 56.5, "lowest_plasma_frequency_eV": 0.02, "highest_plasma_frequency_eV": 1.83, "resistivity_times_mean_free_path_along_best_axis_1e-16_ohm_m2": 37.7, "resistivity_times_mean_free_path_along_worst_axis_1e-16_ohm_m2": null}, "structure": {"cell": {"a": 3.655, "c": 21.752}, "sites": [["K", "3a", 0, 0, 0], ["Ti", "3b", 0, 0, 0.5], ["S", "6c", 0, 0, 0.2296]], "relaxed_in": "r²SCAN", "starting_structure": "a calculated one from the Materials Project"}, "ground_state": {"method": "r²SCAN", "program": "dft", "energy_above_hull_meV_per_atom": 34, "magnetic_order": "antiferromagnetic", "kind_of_order_is_decided_in_this_method": false}, "notes_on_the_results": {"notes": ["The plasma frequency is 1.83 eV in the ab plane and 0.02 along c, with a root mean square of 1.49. On their own k-mesh, these sums have 0.28 states per eV and atom at the Fermi level.", "The resistivity times λ is 37.7 × 10⁻¹⁶ Ω m² in the ab plane and over 100000 along c, with a harmonic mean of 56.5. A product of over 999 isn't given as a value, since it is only rough, and the k-mesh's noise can make it far too low.", "A plasma frequency under 0.2 eV may be mostly the k-mesh's noise.", "The remaining notes are on the crystal's structure and ground state.", "The magnetic order is undecided, since the lowest states are too close to rank with confidence.", "The Ti ions lie on a symmetry axis and, by a rough count from the net moment, may have their d level partly filled, and no run started from a Jahn–Teller distortion that alternates from ion to ion. So r²SCAN could have missed a gap that needs such a distortion, or an order of the orbitals or charges."]}, "run_times": {"this_property": ["r²SCAN single point with band energies, 10 runs (8 atoms, 1,600 k-points, spin-polarised): from 13 s (bands at 160 k-points) to 48 s (bands at 1,344 k-points) on 16 vCPUs (AMD EPYC), summing to 4.6 min.", "BoltzTraP2, band interpolation and Boltzmann transport, 5 runs (8 atoms, 6 bands): from 3 s (66 irreducible k-points) to 82 s (2,688 irreducible k-points) on 4 vCPUs (AMD EPYC), summing to 1.7 min.", "Together these used 81 vCPU-minutes."]}}